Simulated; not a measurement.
{"formula": "Sr3Mg2Sn9", "space_group": "Immm", "property": "orbital make-up of the electronic states", "method": {"name": "r²SCAN, with Löwdin's projections of the states", "program": "our DFT code", "known_error": "In our tests on 61 crystals, our DFT code and VASP agreed within 0.05 eV on a centre and 1 point on a share nine times in ten, but another choice of orbitals often changes a share by 10 to 60% of itself, and typically moves a centre by 0.1 eV, or by 0.3 for an early metal's d and 0.7 for a metal's p."}, "notes": ["Our DFT code projects the states on free atoms' orbitals, made orthogonal by Löwdin's method, and our own script averages over energy, so counts and shares are approximate.", "A shell's centre is the mean energy of the middle 80% of its filled states, over all its element's atoms, and its marks are the means around their 10% and 90% points. Its count includes its share of the bonds, so a formally empty shell has one too.", "Energies are from the Fermi level, and states are counted down to −17 eV. A shell may have gaps between its marks, so its centre is a mean and needn't be a level. Weight in a distant band can pull a mark far out, and the centre too.", "Densities of states are of both spins, and are converged to about 5%, except beside narrow peaks and in dips. Those at the Fermi level are averaged over about 0.1 eV, so beside a steep edge they take in its tail.", "The rest of the states lies in shells that aren't named, such as most elements' outer s, or in no orbital, as between the atoms. Most metals' empty p shells aren't projected on, so their neighbours' counts and shares take in part of that weight.", "The empty d shell of Sr is projected on for the shares, and not for the counts.", "The d shell of Sr is wide enough to take in part of the neighbours' states, so its weight at the Fermi level can be too high.", "These states are calculated without spin–orbit coupling, which would split Sn 5p.", "The remaining notes are on the crystal's structure and ground state.", "r²SCAN puts grey tin, the reference for Sn, about 0.1 eV per atom too far below white tin, the metal (against the real difference in Mehl et al., arXiv:2010.07168). So a metal's formation energy can be about 0.1 eV too high for each Sn atom, as our fit to measured intermetallics also finds, with a wide scatter. That changes its energy above the hull only where elemental Sn is a competing phase."], "structure": {"cell": {"a": 4.53, "b": 12.254, "c": 14.774}, "sites": [["Sr", "2a", 0, 0, 0], ["Sr", "4i", 0, 0, 0.3074], ["Mg", "4h", 0, 0.1989, 0.5], ["Sn", "2d", 0.5, 0, 0.5], ["Sn", "8l", 0, 0.2937, 0.14], ["Sn", "8l", 0, 0.369, 0.3469]], "relaxed_in": "r²SCAN", "starting_structure": "a calculated one from the Alexandria database"}, "values": {"filled_shells": {"Sn 5s": {"electrons_per_atom": 1.7, "centre_eV": -7.24, "lower_mark_eV": -9.7, "upper_mark_eV": -2.3}, "Sn 5p": {"electrons_per_atom": 3.0, "centre_eV": -2.87, "lower_mark_eV": -7.0, "upper_mark_eV": -0.7}}, "states_at_the_fermi_level_per_eV_per_atom": 0.41, "mean_states_per_eV_per_atom_in_ranges_from_the_fermi_level": {"−1.5 to 0 eV": 0.4, "−0.3 to 0 eV": 0.39, "0 to 0.3 eV": 0.45, "0 to 1.5 eV": 0.53}, "shares_at_the_fermi_level_percent": {"Sn 5p": 61, "Sr 4d": 15, "Sn 5s": 13, "the rest": 11}, "states_at_the_fermi_level_per_eV_per_atom_of_its_element": {"Sr 4d": 0.29, "Sn 5s": 0.081, "Sn 5p": 0.39}}, "ground_state": {"method": "r²SCAN", "program": "our DFT code", "energy_above_hull_meV_per_atom": 117, "magnetic_order": "none"}, "notes_on_the_results": {"notes": ["Within 1.5 eV of the Fermi level the density of states, per eV and atom and averaged over about 0.1 eV, is highest (0.70) at +0.95 eV. Within 1.5 eV of the Fermi level it is lowest (0.34) at −0.75 eV."]}, "run_times": {"this_property": ["Our DFT code, r²SCAN single point with density of states, 2 runs (14 atoms, 9×9×9 k-mesh, 16×16×16 k-mesh for the density of states): 2.6 to 2.8 min each on 16 vCPUs (AMD EPYC).", "Of these, the runs added for the analysis of the shells (methods run: r²SCAN) used 42 vCPU-minutes.", "Of these, the runs added for the analysis of the Fermi level (methods run: r²SCAN) used 44 vCPU-minutes.", "A calculation may also rest on runs that weren't added for it."]}}